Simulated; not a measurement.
{"formula": "Ti2Mn2CoRhGe2", "space_group": "P-4m2", "property": "orbital make-up of the electronic states", "method": {"name": "r²SCAN, with Löwdin's projections of the states", "program": "our DFT code", "known_error": "In our tests on 61 crystals, our DFT code and VASP agreed within 0.05 eV on a centre and 1 point on a share nine times in ten, but another choice of orbitals often changes a share by 10 to 60% of itself, and typically moves a centre by 0.1 eV, or by 0.3 for an early metal's d and 0.7 for a metal's p."}, "notes": ["Our DFT code projects the states on free atoms' orbitals, made orthogonal by Löwdin's method, and our own script averages over energy, so counts and shares are approximate.", "A shell's centre is the mean energy of the middle 80% of its filled states, over all its element's atoms, and its marks are the means around their 10% and 90% points. Its count includes its share of the bonds, so a formally empty shell has one too.", "Energies are from the valence-band top, and states are counted down to −12 eV, or −17 for Ti 3d, Ge 4s and Ge 4p. A shell may have gaps between its marks, so its centre is a mean and needn't be a level. Weight in a distant band can pull a mark far out, and the centre too.", "The shares of the highest filled and the lowest empty state are means over any states that are degenerate with them. Those within 0.3 eV can differ, since a flatter band nearby can outweigh that state.", "The rest of the states lies in shells that aren't named, such as most elements' outer s, or in no orbital, as between the atoms. Most metals' empty p shells aren't projected on, so their neighbours' counts and shares take in part of that weight.", "The remaining notes are on the crystal's structure and ground state.", "r²SCAN puts the magnetic metals Cr, Fe and Co too low in energy beside many of their compounds, so one that has been made can seem unstable, most of all where that element is among its competing phases.", "In an intermetallic compound, boride, carbide or silicide of a transition metal, the gap in r²SCAN can be too wide as well as too narrow."], "structure": {"cell": {"a": 4.14, "c": 5.868}, "sites": [["Ti", "2g", 0, 0.5, 0.2448], ["Mn", "1a", 0, 0, 0], ["Mn", "1c", 0.5, 0.5, 0.5], ["Co", "1b", 0.5, 0.5, 0], ["Rh", "1d", 0, 0, 0.5], ["Ge", "2g", 0, 0.5, 0.7581]], "relaxed_in": "r²SCAN", "starting_structure": "a calculated one from the Open Quantum Materials Database"}, "values": {"filled_shells": {"Ti 3d": {"electrons_per_atom": 2.9, "centre_eV": -2.69, "lower_mark_eV": -5.7, "upper_mark_eV": -1.0}, "Mn 3d": {"electrons_per_atom": 6.2, "centre_eV": -1.52, "lower_mark_eV": -4.0, "upper_mark_eV": -0.7}, "Co 3d": {"electrons_per_atom": 8.0, "centre_eV": -2.47, "lower_mark_eV": -4.0, "upper_mark_eV": -1.2}, "Rh 4d": {"electrons_per_atom": 8.3, "centre_eV": -3.93, "lower_mark_eV": -5.8, "upper_mark_eV": -2.0}, "Ge 4s": {"electrons_per_atom": 1.3, "centre_eV": -10.35, "lower_mark_eV": -11.3, "upper_mark_eV": -6.3}, "Ge 4p": {"electrons_per_atom": 3.1, "centre_eV": -4.66, "lower_mark_eV": -6.5, "upper_mark_eV": -2.2}}, "shares_within_0.3_eV_of_the_valence_band_top_percent": {"Mn 3d": 42, "Ti 3d": 24, "Co 3d": 13, "Rh 4d": 10, "Ge 4p": 3, "the rest": 8}, "shares_within_0.3_eV_of_the_conduction_band_bottom_percent": {"Co 3d": 43, "Mn 3d": 25, "Ti 3d": 19, "Ge 4p": 5, "Rh 4d": 3, "the rest": 5}, "shares_of_the_highest_filled_state_percent": {"Mn 3d": 37, "Ti 3d": 31, "Rh 4d": 13, "Co 3d": 7, "Ge 4p": 2, "the rest": 9}, "shares_of_the_lowest_empty_state_percent": {"Co 3d": 56, "Ti 3d": 20, "Mn 3d": 7, "Ge 4p": 5, "Rh 4d": 4, "the rest": 7}}, "ground_state": {"method": "r²SCAN", "program": "our DFT code", "energy_above_hull_meV_per_atom": 170, "magnetic_order": "none"}, "run_times": {"this_property": ["Our DFT code, r²SCAN single point with density of states (8 atoms, 486 k-points, 1,960-point k-mesh for the density of states): 24 s on 16 vCPUs (AMD EPYC)."]}}